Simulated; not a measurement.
{"formula": "CaGa2Al4", "space_group": "Cmmm", "property": "optical response and colour of a metal", "method": {"name": "r²SCAN", "program": "dft", "known_error": "In our tests on 21 metals, its reflectance near 633 nm missed the measured one by 4 percentage points in the median, but by 19 to 28 in copper, TiN and AuAl₂, and in an earlier test by 38 in VN."}, "notes": ["The spectrum is that of independent particles, without local fields or spin–orbit coupling. The free electrons' damping isn't calculated, but taken as 0.1 eV. The transitions between bands are smeared by 0.1 eV, and their lifetimes, which would smooth peaks and dips, are left out.", "A reflectance is a flat surface's at normal incidence, and the colour is that of its mirror reflection in daylight. They and ε are means over polarisations. The film is free-standing and has that mean ε, and the sunlight is AM1.5G. The sphere is far smaller than the wavelength, and a value for a range is a mean over photon energy. The dip is the lowest clear local minimum from 390 to 750 nm, and its place is only rough.", "The lowest plasmon is taken as the first energy at which ε₁ rises through zero with an ε₂ under 2, or under 5 if that zero is sharp. The strongest peak of energy loss can lie far higher. Over 8 eV ε₁ often grazes zero, so the plasmon can be many eV wide, and another zero could have counted. Its energy hasn't been tested against measurement."], "structure": {"cell": {"a": 4.185, "b": 15.249, "c": 4.114}, "sites": [["Ca", "2a", 0, 0, 0], ["Ga", "4j", 0, 0.4181, 0.5], ["Al", "4i", 0, 0.3103, 0], ["Al", "4j", 0, 0.184, 0.5]], "relaxed_in": "r²SCAN", "starting_structure": "a calculated one from the Alexandria database"}, "values": {"unscreened_plasma_energy_of_free_electrons_eV": 6.37, "least_unscreened_plasma_energy_over_polarisations_eV": 4.87, "polarisation_of_plasmon_and_onset": "along c", "lowest_plasmon_eV": 14.21, "interband_onset_eV": null, "reflectance_percent": {"450 nm": 71, "550 nm": 64, "633 nm": 64, "650 nm": 65}, "permittivity_at_633_nm": {"ε1": -6.2, "ε2": 33}, "dip_in_reflectance": {"wavelength_nm": 590, "reflectance_percent": 64}, "interband_ε2": {"0.5 eV": 66, "0.75 eV": 36, "1 eV": 30, "1.25 eV": 34, "1.5 eV": 40, "2 eV": 32, "3 eV": 20, "5 eV": 3.7}, "plasmonic_quality_−ε1/ε2_at_633_nm": 0.19, "colour_CIELAB": {"L*": 85, "a*": 0, "b*": -5, "C*": 5}, "sunlight_absorbed_by_an_opaque_piece_percent": 30, "daylight_through_a_10_nm_film_percent": 11, "width_of_hyperbolic_range_eV": 0.0, "absorption_of_a_small_sphere_in_water_um2_per_um3": {"400 to 700 nm": 8.3, "700 to 1350 nm": 3.5}, "mean_interband_ε2_from_800_to_2500_nm": 37}, "ground_state": {"method": "r²SCAN", "program": "dft", "energy_above_hull_meV_per_atom": 61, "magnetic_order": "none"}, "notes_on_the_results": {"notes": ["The free electrons' plasma energy is 6.37 eV (6.6 along a, 4.9 along b and 7.4 along c). The plasmon is given for light polarised along c, where the crystal conducts best. With the transitions between bands, the lowest plasmon lies at 14.21 eV, where that polarisation's ε₁ rises through zero and ε₂, with the free electrons' part, is 0.08.", "Up to 8 eV, the mean ε₂ of the transitions between bands has a local peak of 40 at 1.5 eV. For light polarised along c, the ε₂ of the transitions between bands is already over 1 at 0.3 eV, the lowest energy that is looked at, so no onset is given. A clear window, in which it stays under 1 just above the plasmon, is looked for only where the plasmon lies under 5 eV.", "At 633 nm, depending on the polarisation, it reflects 62% along a, 69% along b and 63% along c, a contrast of 7 points.", "The absorption of a small sphere of it in water has no strong, clear peak between 0.5 and 5 eV, but rises to 51 μm² per μm³ by 5 eV. The sphere's plasmon needs ε₁ near −3.5 and a small ε₂.", "From 0.76 eV to 1.54 eV, ε₁ is negative for one polarisation and positive for another. But to count as hyperbolic it has to be larger in size than ε₂ in both, and no such range is 0.05 eV wide. Within that stretch it comes nearest at 1.24 eV, where ε is −18 + 29i along a, 24 + 48i along b and −18 + 31i along c."]}, "run_times": {"this_property": ["r²SCAN single point with independent-particle optics (7 atoms, 448 k-points, 112-point k-mesh for the optics, 70 bands, k·p interpolation between the k-points): 1.8 min on 4 vCPUs (Intel Xeon)."]}}